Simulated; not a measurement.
{"formula": "Hf2(CN2)N2", "space_group": "P-3m1", "property": "Seebeck coefficient against doping and temperature", "of": {"carriers": "electrons"}, "method": {"name": "Boltzmann equation at a constant relaxation time, on r²SCAN's bands with spin–orbit coupling", "program": "The DFT code and BoltzTraP2 26.3.1", "known_error": "In our only tests with gaps over 1 eV in r²SCAN, on three oxides and TiCoSb, whose gaps reach 2.2 eV, it fell short of all 14 measured coefficients, typically by a third. Our checks add no k-points between the lines that a note describes, so a value can occasionally be off by several times what they show, above all where many bands cross near an edge, as in a supercell."}, "notes": ["Each mass is that of one parabolic band with as many electrons and the same conductivity or Seebeck coefficient.", "While one sign of carrier conducts, the coefficient depends on how the relaxation time changes with energy, and not on its length. The second set of values has scattering in proportion to the density of states, which in doped crystals missed measurements by more, nearly always falling short, and sometimes had the wrong sign.", "The highest power factor is sought among the dopings of 10¹⁷ to 10²¹ per cm³ that give the coefficient the carriers' own sign, and leave the Fermi level within 0.5 eV of the gap.", "Doping only moves the Fermi level in the static crystal's bands, which is crude at 10²¹ per cm³. Phonon drag and polarons are left out, and whether the crystal can be so doped or so heated isn't calculated.", "The remaining notes are on the crystal's structure and ground state.", "The gap in r²SCAN is typically 20 to 30% too narrow, by our tests."], "caution": "Some of these results are doubtful; see the notes after them.", "structure": {"cell": {"a": 3.515, "c": 8.04}, "sites": [["Hf", "2d", "1/3", "2/3", 0.3358], ["C", "1a", 0, 0, 0], ["N", "2c", 0, 0, 0.1524], ["N", "2d", "1/3", "2/3", 0.6057]], "relaxed_in": "r²SCAN", "starting_structure": "a calculated one, made by putting other elements into a structure from the Materials Project or the Crystallography Open Database and relaxing it with the learned potential PET-OMat"}, "values": {"net_doping_per_cm3": [1e+18, 1e+19, 1e+20, 1e+21], "seebeck_coefficient_microvolt_per_K": {"300 K": [-572, -375, -189, -46], "600 K": [-657, -459, -263, -85], "900 K": [-699, -501, -303, -115]}, "seebeck_coefficient_with_scattering_by_density_of_states_microvolt_per_K": {"300 K": [-522, -326, -147, -44], "600 K": [-623, -426, -235, -80], "900 K": [-677, -479, -284, -106]}, "seebeck_coefficient_by_axis_microvolt_per_K": {"a": {"300 K": [-576, -378, -192, -47], "600 K": [-660, -462, -266, -86], "900 K": [-702, -503, -306, -116]}, "c": {"300 K": [-534, -336, -144, -11], "600 K": [-597, -399, -202, -32], "900 K": [-635, -437, -239, -62]}}, "conductivity_over_relaxation_time_1e18_per_ohm_m_s": {"300 K": [0.032, 0.32, 3.1, 30], "600 K": [0.031, 0.31, 3.1, 30], "900 K": [0.031, 0.31, 3.1, 30]}, "conductivity_over_relaxation_time_by_axis_1e18_per_ohm_m_s": {"a": {"300 K": [0.044, 0.44, 4.4, 45], "600 K": [0.044, 0.44, 4.4, 44], "900 K": [0.044, 0.44, 4.4, 44]}, "c": {"300 K": [0.0074, 0.073, 0.64, 2.2], "600 K": [0.0049, 0.048, 0.44, 2.0], "900 K": [0.0036, 0.035, 0.33, 1.9]}}, "fermi_level_above_the_conduction_band_bottom_eV": {"300 K": [-0.11, -0.04, 0.03, 0.2], "600 K": [-0.27, -0.15, -0.02, 0.19], "900 K": [-0.45, -0.27, -0.08, 0.18]}, "conductivity_mass_in_electron_masses": {"300 K": [0.89, 0.89, 0.89, 0.93], "600 K": [0.91, 0.91, 0.91, 0.93], "900 K": [0.92, 0.92, 0.92, 0.94]}, "seebeck_mass_in_electron_masses": {"300 K": [1.8, 1.8, 1.9, 1.5], "600 K": [1.8, 1.8, 1.8, 1.5], "900 K": [1.6, 1.6, 1.6, 1.4]}, "highest_power_factor_over_relaxation_time_1e10_W_per_m_K2_s": {"300 K": 12, "600 K": 28, "900 K": 43}, "doping_at_that_power_factor_per_cm3": {"300 K": 2e+20, "600 K": 4e+20, "900 K": 5e+20}, "seebeck_coefficient_at_that_power_factor_microvolt_per_K": {"300 K": -135, "600 K": -155, "900 K": -163}, "gap_of_these_bands_eV": 2.79}, "ground_state": {"method": "r²SCAN", "program": "dft", "energy_above_hull_meV_per_atom": 0, "magnetic_order": "none"}, "notes_on_the_results": {"notes": ["The bands have a gap of 2.79 eV, against a gap of 2.80 eV without spin–orbit coupling.", "Within 0.3 eV of their bottom, the conduction bands have minima at K (2 valleys). Valleys with a barrier of under 15 meV between them count as one. Where two bands cross, the interpolation can make the crossing look like a valley.", "The sums count the calculated bands' states within 1.2 eV of the band edges, with BoltzTraP2's limit on the Fermi function's argument (fd._FD_XMAX) set to 60. For the second set, our script finds the mean squared velocity at each energy in bins of 0.005 meV, on up to eight randomly shifted k-meshes.", "BoltzTraP2 interpolated the bands from 587 k-points that symmetry leaves distinct, and misses further points near the edges by about 1 meV. The crystal's lattice planes lie up to 8.0 Å apart, so each k-point near a band edge was put on a line of 20 across the zone, at right angles to those planes. As a check, the sums were repeated with lines of half as many, and with a Fourier series that is smoother from one line to the next, each time with other random shifts. That changes the given tables of Seebeck coefficients and conductivities by 1% or less, with a coefficient's size taken as at least 86 μV/K and at most 500.", "The values without an axis are for grains of all orientations side by side. It can conduct under 5% as well along c as it does at best, so the coefficient there is of little use."]}, "run_times": {"this_property": ["r²SCAN+SOC single point with band energies, 2 runs (7 atoms, 144 k-points): 9 s (bands at 60 k-points) and 12 s (bands at 136 k-points) on 16 vCPUs (AMD EPYC).", "r²SCAN+SOC single point with band energies, 2 runs (7 atoms, 144 k-points): 48 s (bands at 218 k-points) and 56 s (bands at 219 k-points) on 4 vCPUs (Intel Xeon).", "BoltzTraP2, band interpolation and Boltzmann transport, 3 runs (7 atoms, 5 bands): from 19 s (302 irreducible k-points) to 21 s (587 irreducible k-points) on 4 vCPUs (AMD EPYC), summing to 60 s.", "BoltzTraP2, band interpolation and search for valleys (7 atoms, 5 bands, 156 irreducible k-points): 2 s on 4 vCPUs (Intel Xeon).", "Together these used 17 vCPU-minutes."]}}